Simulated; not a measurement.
{"formula": "U2MnC3", "space_group": "Immm", "property": "plasma frequency and Fermi velocity", "method": {"name": "r²SCAN", "program": "The DFT code and BoltzTraP2 26.3.1", "known_error": "In our tests on 28 metals, its plasma frequencies missed the measured ones by 13% in the median and were mostly too high, most of all in the magnets Fe and FeSn, at 1.7 and 2.6 times the measured."}, "notes": ["BoltzTraP2 interpolated the bands from 946 irreducible k-points. The sums over the Fermi surface are at 300 K, without spin–orbit coupling. The plasma frequency is Drude's, unscreened. All electrons are taken to have one mean free path λ, which isn't calculated. Correlations that make electrons heavier are left out.", "In reality an actinide's 5f bands are much changed by spin–orbit coupling and by correlation, which are left out, so these figures are only a rough guide wherever those bands reach the Fermi level.", "These are the figures of the magnetic order that is given, and can change much with that order.", "The remaining notes are on the crystal's structure and ground state.", "A partly filled 5f shell has several states in r²SCAN, and a calculation can end in one that is up to 0.1 eV per atom above the lowest, with another gap and another ranking of the magnetic orders. In our tests, r²SCAN's volumes for metals with moments on uranium ran from 4% too small to 7% too large. In our tests against measurement, r²SCAN bound uranium's carbides too weakly, by 0.05 to 0.3 eV per atom, and most where they have least carbon.", "DFT can miss strong correlation in the 5f bands of uranium, so the real states at the Fermi level may be quite different.", "r²SCAN can give a metal moments that are too large, or that the real one lacks, and can choose the wrong order."], "caution": "The crystal's structure or ground state is in some doubt; see the notes after the results.", "values": {"plasma_frequency_eV": 1.66, "rms_fermi_velocity_1e5_m_per_s": 1.55, "resistivity_times_mean_free_path_1e-16_ohm_m2": 29.4, "lowest_plasma_frequency_eV": 0.88, "highest_plasma_frequency_eV": 2.54, "resistivity_times_mean_free_path_along_best_axis_1e-16_ohm_m2": 12.9, "resistivity_times_mean_free_path_along_worst_axis_1e-16_ohm_m2": 86.9}, "structure": {"cell": {"a": 3.35, "b": 3.796, "c": 12.547}, "sites": [["U", "4i", 0, 0, 0.3532], ["Mn", "2a", 0, 0, 0], ["C", "2d", 0.5, 0, 0.5], ["C", "4i", 0, 0, 0.1668]], "relaxed_in": "r²SCAN", "starting_structure": "a calculated one, made by putting other elements into a structure from the Materials Project or the Crystallography Open Database and relaxing it with the learned potential PET-OMat"}, "ground_state": {"method": "r²SCAN", "program": "dft", "energy_above_hull_meV_per_atom": 0, "magnetic_order": "antiferromagnetic"}, "notes_on_the_results": {"notes": ["The plasma frequency is 2.54 eV along a, 0.99 along b and 0.88 along c, with a root mean square of 1.66. On their own k-mesh, these sums have 0.58 states per eV and atom at the Fermi level.", "The resistivity times λ is 12.9 × 10⁻¹⁶ Ω m² along a, 75.1 along b and 86.9 along c, with a harmonic mean of 29.4.", "The remaining notes are on the crystal's structure and ground state.", "The ground state's moments on uranium are the spins alone, without the orbital moments that spin–orbit coupling brings. The real moments on uranium, and their order, may be quite different, and in many such metals they vanish.", "In its magnetic order, a distortion shifts atoms by up to 0.02 Å, which is averaged out in the structure that is given.", "Spin–orbit coupling takes the ground state's density of states at the Fermi level from 0.57 to 0.76 per eV per atom. So large a change may come from a sharp peak, and is then unreliable."]}, "run_times": {"this_property": ["r²SCAN single point with band energies, 6 runs (12 atoms, 540 k-points, spin-polarised): from 23 s to 57 s (both of those: bands at 320 k-points) on 16 vCPUs, summing to 4.8 min.", "BoltzTraP2, band interpolation and Boltzmann transport, 3 runs (12 atoms, 14 bands): from 6 s (363 irreducible k-points) to 8 s (946 irreducible k-points) on 4 vCPUs (AMD EPYC), summing to 21 s.", "Together these used 78 vCPU-minutes."]}}